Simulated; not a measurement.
{"formula": "TbMo6S8", "space_group": "R-3", "property": "Bader charges", "method": {"name": "r²SCAN, with Bader's analysis of the density", "program": "our DFT code", "known_error": "In our tests on ten compounds of lanthanides with 4f in the core, our DFT code's charge on the lanthanide was 0.03 to 0.08 e higher than VASP's, and no other element's differed by more."}, "notes": ["Sites are numbered by element in the order of the structure's list, and are given only where an element's atoms differ by 0.05 e or more.", "A Bader charge is not an oxidation state: in a salt it's usually smaller, and in an alloy it also counts how the atoms share the space.", "Our own script averages the atoms' charges, and gives any maximum of the density on a bond between two like atoms of a non-metal or metalloid to those atoms.", "Electrons between the atoms, as in an electride, count as an atom's unless the density has a maximum there.", "The remaining notes are on the crystal's structure and ground state.", "Tb is calculated as trivalent, with its 4f electrons held in the core, so their moment and levels are left out. Its PAW file is pslibrary's, regenerated with an added f projector that was set by agreement with VASP."], "structure": {"cell": {"a": 9.129, "c": 11.347}, "sites": [["Tb", "3a", 0, 0, 0], ["Mo", "18f", 0.0176, 0.1755, 0.4026], ["S", "6c", 0, 0, 0.239], ["S", "18f", 0.0018, 0.6224, 0.749]], "relaxed_in": "r²SCAN", "starting_structure": "a calculated one from the Materials Project"}, "values": {"mean_charges_e": {"Tb": 2.01, "Mo": 0.98, "S": -0.99}, "charges_of_unlike_sites_e": {"S1": -0.95, "S2": -1.0}, "mean_basin_volumes_Å3": {"Tb": 17.0, "Mo": 13.2, "S": 22.1}}, "ground_state": {"method": "r²SCAN", "program": "our DFT code", "energy_above_hull_meV_per_atom": 0, "magnetic_order_without_4f_moments": "none"}, "notes_on_the_results": {"notes": ["The remaining notes are on the crystal's structure and ground state.", "The ground state's Fermi level lies about 0.2 eV below a gap of about 1.0 eV, with 1 hole between them for every 15 atoms."]}, "run_times": {"this_property": ["Our DFT code, r²SCAN single point with Bader charges (15 atoms, 432 k-points): 16 s on 16 vCPUs (AMD EPYC)."]}}